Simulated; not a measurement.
{"formula": "Ba3InSe4Cl", "space_group": "I4/mcm", "property": "dielectric response", "method": {"name": "r²SCAN perturbation theory for the field, and r²SCAN+rVV10 finite displacements for the vibrations, at 0 K", "program": "dft", "known_error": "In our tests against measurements, in r²SCAN, electronic permittivities of main-group and closed-shell compounds were typically 4% too high (65 crystals)."}, "notes": ["The indices and the reflectance, at normal incidence, hold well below the gap and above the vibrations, and the polarisability is by Clausius and Mossotti's relation. A single permittivity is a mean over directions, and the single index and the reflectance follow from the mean electronic permittivity. The principal indices are listed lowest first, and the birefringence is their spread.", "Tensors have x along a and y in the plane of a and b, and a Born tensor is that of the atom at its site's listed position, with a row for each direction of the field. An element's sites are numbered in the structure's order.", "The listed frequencies are harmonic, at Γ and transverse, with each degenerate set given once. Stability away from Γ wasn't calculated.", "The remaining notes are on the crystal's structure and ground state.", "The gap in r²SCAN+rVV10 is typically 20 to 30% too narrow, by our tests."], "caution": "Some of these results are doubtful; see the notes after them.", "structure": {"cell": {"a": 8.527, "c": 15.142}, "sites": [["Ba", "4a", 0, 0, 0.25], ["Ba", "8h", 0.1527, 0.6527, 0], ["In", "4b", 0, 0.5, 0.25], ["Se", "16l", 0.1627, 0.6627, 0.3575], ["Cl", "4c", 0, 0, 0]], "relaxed_in": "r²SCAN+rVV10", "starting_structure": "a measured one from the Crystallography Open Database"}, "values": {"static_permittivity": null, "electronic_permittivity": 5.2, "ionic_permittivity": null, "refractive_index": 2.28, "principal_refractive_indices": [2.246, 2.246, 2.349], "birefringence": 0.102, "reflectance_below_the_gap": 0.152, "electronic_polarisability_Å3_per_formula_unit": 38.3, "static_permittivity_tensor": null, "electronic_permittivity_tensor": [[5.05, 0, 0], [0, 5.05, 0], [0, 0, 5.52]], "born_charges_e": [{"site": "Ba1", "mean": 2.74, "tensor": [[2.94, 0, 0], [0, 2.94, 0], [0, 0, 2.33]]}, {"site": "Ba2", "mean": 2.71, "tensor": [[2.57, 0.35, 0], [0.35, 2.57, 0], [0, 0, 2.99]]}, {"site": "In", "mean": 2.7, "tensor": [[2.47, 0, 0], [0, 2.47, 0], [0, 0, 3.16]]}, {"site": "Se", "mean": -2.3, "tensor": [[-2.19, -0.28, -0.33], [-0.28, -2.19, -0.33], [-0.31, -0.31, -2.53]]}, {"site": "Cl", "mean": -1.64, "tensor": [[-1.78, 0.13, 0], [-0.13, -1.78, 0], [0, 0, -1.34]]}], "infrared_active_frequencies_cm-1": [19, 59, 62, 85, 87, 92, 96, 113, 136, 149, 157, 231, 243], "permittivity_that_each_adds": null, "other_optical_frequencies_cm-1": [40, 47, 51, 58, 61, 62, 73, 74, 76, 77, 78, 95, 97, 98, 106, 114, 118, 121, 121, 143, 219, 221, 225, 243], "highest_polar_longitudinal_frequency_cm-1": 263}, "ground_state": {"method": "r²SCAN+rVV10", "program": "dft", "energy_above_hull_meV_per_atom": 0, "magnetic_order": "none"}, "notes_on_the_results": {"notes": ["The static permittivity is too unsure to count as a result. A polar vibration, at 19 cm⁻¹, is too near zero to tell whether the crystal would distort, since for such a vibration a real frequency under 20 cm⁻¹ can't be told from an imaginary one. As calculated, the static permittivity would be 14.3 in the plane of a and b and 49.7 along c, with a mean of 26.1. The polar vibrations' mean frequency, weighted by what each adds and taken over inverse squares, is only roughly 24 cm⁻¹.", "The lowest optical vibration's kinetic energy is 66% Ba and 28% Cl, and the highest one's 64% Se and 36% In.", "The structure's symmetry forbids piezoelectricity."]}, "run_times": {"this_property": ["r²SCAN+rVV10 finite-difference Γ-point phonons with their ground state (18 atoms, 32 k-points): 1.8 min on 16 vCPUs (AMD EPYC).", "r²SCAN DFPT permittivity and Born charges with their ground state (18 atoms, 32 k-points, further k-points of its own for the field's response): 30 s on 16 vCPUs (AMD EPYC).", "Together these used 36 vCPU-minutes."]}}